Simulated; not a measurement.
{"formula": "Yb2SiO4(CO3)", "space_group": "P-1", "property": "electric field gradients and quadrupole couplings", "method": {"name": "r²SCAN", "program": "dft", "known_error": "In our tests on 74 crystals, none a known magnet or with a U, 83 quadrupole couplings lay typically 10% from the measured ones, but small ones can be far off, and in four salts with nearly degenerate d orbitals Fe's Mössbauer splittings were mostly 1.6 to 3 times too large."}, "notes": ["The gradients are for atoms at rest. Vzz is the tensor's principal value of largest size. A coupling is the size of eQVzz/h, for the isotope's tabulated quadrupole moment Q (Stone, IAEA, INDC(NDS)-0833, 2021). A site's number counts its element's sites in the structure's order.", "Spin–orbit coupling is left out, which can move the gradients at and beside Yb. In our tests it moved some heavy elements' by next to nothing, and Bi's in Bi₂Se₃ by over half.", "The gradients are those of the magnetic state, whose order, uneven filling of the orbitals or slight distortion can give a site a gradient or an asymmetry that the structure's symmetry forbids. Where it makes a site's atoms differ, the largest is given. An NQR line leaves out the hyperfine field of that order, which would split it.", "The remaining notes are on the crystal's structure and ground state.", "r²SCAN binds trivalent Yb too weakly, by about 0.6 eV for each Yb atom beyond its usual error, and divalent YbCl₂ by 0.4, in our tests against measurement. It also puts Yb's filled 4f levels too high, which narrows the gap of a compound of divalent Yb or closes it.", "Beside the open 4f shell of trivalent Ce, Eu or Yb, the gap in r²SCAN usually opens at the 4f levels, and was 4 to 8 times too narrow in our tests on five oxides.", "r²SCAN can choose the wrong magnetic order, or give one to a crystal that really has none."], "caution": "Some of these results are doubtful; see the notes after them.", "values": {"sites": {"Yb1": {"Vzz_1e21_V_per_m2": null}, "Yb2": {"Vzz_1e21_V_per_m2": null}, "Si": {"Vzz_1e21_V_per_m2": 1.92, "asymmetry": 0.4}, "C": {"Vzz_1e21_V_per_m2": 3.08, "asymmetry": 0.11}, "O1": {"Vzz_1e21_V_per_m2": 4.24, "asymmetry": 0.38, "Vzz_axis": "towards a neighbouring Si", "isotope": "17O", "quadrupole_coupling_size_MHz": 2.63, "highest_NQR_line_MHz": 0.768}, "O2": {"Vzz_1e21_V_per_m2": 11.8, "asymmetry": 0.84, "Vzz_axis": "towards a neighbouring C", "isotope": "17O", "quadrupole_coupling_size_MHz": 7.31, "highest_NQR_line_MHz": 1.98}, "O3": {"Vzz_1e21_V_per_m2": 3.46, "asymmetry": 0.23, "Vzz_axis": "towards a neighbouring Si", "isotope": "17O", "quadrupole_coupling_size_MHz": 2.14, "highest_NQR_line_MHz": 0.636}, "O4": {"Vzz_1e21_V_per_m2": 13.1, "asymmetry": 0.96, "Vzz_axis": "towards a neighbouring C", "isotope": "17O", "quadrupole_coupling_size_MHz": 8.11, "highest_NQR_line_MHz": 2.16}, "O5": {"Vzz_1e21_V_per_m2": 4.79, "asymmetry": 0.96, "Vzz_axis": "towards a neighbouring Si", "isotope": "17O", "quadrupole_coupling_size_MHz": 2.96, "highest_NQR_line_MHz": 0.789}, "O6": {"Vzz_1e21_V_per_m2": 4.75, "asymmetry": 0.47, "Vzz_axis": "towards a neighbouring Si", "isotope": "17O", "quadrupole_coupling_size_MHz": 2.94, "highest_NQR_line_MHz": 0.848}, "O7": {"Vzz_1e21_V_per_m2": 12.4, "asymmetry": 0.96, "Vzz_axis": "towards a neighbouring C", "isotope": "17O", "quadrupole_coupling_size_MHz": 7.65, "highest_NQR_line_MHz": 2.04}}}, "structure": {"cell": {"a": 6.397, "b": 6.532, "c": 6.57, "alpha": 95.3, "beta": 116.23, "gamma": 93.2}, "sites": [["Yb", "2i", 0.2483, 0.0833, 0.3009], ["Yb", "2i", 0.2451, 0.3317, 0.8153], ["Si", "2i", 0.2351, 0.8417, 0.7564], ["C", "2i", 0.305, 0.5873, 0.2665], ["O", "2i", 0.0256, 0.2438, 0.4434], ["O", "2i", 0.1553, 0.7141, 0.2505], ["O", "2i", 0.1684, 0.0173, 0.9114], ["O", "2i", 0.233, 0.3991, 0.166], ["O", "2i", 0.3682, 0.6644, 0.9049], ["O", "2i", 0.3915, 0.9642, 0.6578], ["O", "2i", 0.4757, 0.3536, 0.6241]], "relaxed_in": "r²SCAN", "starting_structure": "a guess, made by putting other elements into another crystal's structure, and relaxing or resizing it with learned potentials"}, "ground_state": {"method": "r²SCAN", "program": "dft", "energy_above_hull_meV_per_atom": 0, "magnetic_order": "antiferromagnetic"}, "notes_on_the_results": {"notes": ["In 10²¹ V/m², Vzz comes out as −7.93 (asymmetry 0.71) at Yb1 and +18.4 (asymmetry 0.55) at Yb2. That isn't given as a value, since the f shell may be partly filled, and this calculation can't be relied on for which of its orbitals are filled.", "By Löwdin's projections, O2's p orbital along the axis of Vzz holds 1.42 electrons, and the two across it 1.71 each on average; O4's p orbital along the axis of Vzz holds 1.41 electrons, and the two across it 1.73 each on average; O7's p orbital along the axis of Vzz holds 1.41 electrons, and the two across it 1.72 each on average. These counts move charge from anions to cations, so they compare only between sites with like neighbours, and to about 0.03 electron. In our tests such counts followed large changes of a gradient, but not always those of about 10%.", "Where the asymmetry is near 1, Vzz's sign and axis say little."]}, "run_times": {"this_property": ["r²SCAN single point with electric field gradients, with its SCF unconverged, 2 runs (44 atoms, 108 k-points, spin-polarised): 7.6 to 15 min each on 16 vCPUs (AMD EPYC).", "r²SCAN single point with electric field gradients (44 atoms, 108 k-points, spin-polarised): 23 min on 32 vCPUs (Intel Xeon).", "r²SCAN single point, with its SCF unconverged (44 atoms, 108 k-points, spin-polarised): 8.3 min on 16 vCPUs (AMD EPYC).", "r²SCAN single point (44 atoms, 108 k-points, spin-polarised): 14 min on 32 vCPUs (AMD EPYC).", "Together these used 28 vCPU-hours."]}}